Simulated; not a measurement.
{"stack_from_the_bottom_up": "Ni2Al3(11-20) | 4 atomic planes of Ru(0001) | Ni2Al3(11-20)", "subject": "The electrical resistance and the adhesion of a thin crystalline layer between two conductors, as at the floor of a via in a chip's wiring.", "series": ["Conductors on both sides of 4 atomic planes of Ru(0001) (what changes is the conductor, and with it the match of the lattices)", "Liners between two crystals of Ni2Al3(11-20) (what changes is the liner, which is one sheet, a film of about 1 nm, or a few such films)"], "method": {"structure": "Plane-wave PAW r²SCAN in our DFT code, at 0 K, with a smooth cutoff centred on 480 eV and no spin–orbit coupling. The slab has 144 atoms and 68 Å², with vacuum beyond it and a dipole correction. Its crystals share one plane lattice, at which each bulk was relaxed along the normal. Each lead's outer planes keep that bulk's spacing, and the upper ones move as one block. The rest was relaxed with 12 k-points in the plane and 0.2 eV of Gaussian smearing, without spin.", "search": "The learned potentials PET-MAD-XS and PET-MAD proposed forms, in 360 relaxations and short anneals. Those varied each crystal's translation and twin, and the number of each lead's atoms at its face (by whole formula units), which come from or go to its bulk. 2 of 2 independent searches ended within 0.01 J/m² of PET-MAD's lowest. r²SCAN relaxed 5 forms, and the lowest that kept both leads' crystals whole is given. The faces, their terminations and orientation, and the repeat were chosen, and not searched. The interfaces were kept sharp, so mixing and reaction weren't tried.", "resistance": "Landauer transmission at zero bias between two semi-infinite perfect crystals, from plane-wave PAW DFT in our DFT code, in r²SCAN, PBEsol and LAK (the meta-GGA of Lebeda, Aschebrock and Kümmel), all on one structure. The junction's potential comes from a slab of 264 atoms, with about 15 Å or more of each crystal, k-points that span 38 Å or more, a Gaussian smearing of 0.1 eV and no search for lower electronic states. Each crystal's potential comes from a bulk run of its own. The plane waves fade out smoothly around 480 eV in r²SCAN, 360 eV in PBEsol and 570 eV in LAK. The conductance per area, G, is averaged over the electrons' energies at 300 K, with the atoms at rest, and is summed over 72 inequivalent k-points in r²SCAN, on a fixed mesh of 14×10. With G₁ and G₂ the perfect crystals' ballistic conductances, the specific resistance is 1/G − (1/G₁ + 1/G₂)/2, a formula that takes the arriving electrons' directions to be randomised. 1 fΩ m² is 10⁻¹⁵ Ω m².", "adhesion": "The work of adhesion parts two materials. A bare lead is left with a perfect, pure face, for which any atoms come from or go to its bulk, and a film stays on its other side. The stack has the same layers from both ends, so only its upper side was parted. Each half keeps the stack's plane lattice, and was shaken and relaxed by r²SCAN, with no search for reconstructions. The energies are single points with 28 k-points and 0.15 eV of smearing, extrapolated to none, each with a search for lower electronic states, which tries other magnetic orders in r²SCAN only. PBEsol and RPBE use r²SCAN's structures, scaled evenly to their own mean volume of the two leads."}, "checks_and_errors": {"resistance": "This method missed its lab check. On sharp joins of 27 pairs of elemental metals, the main method differed from the resistances measured in cold, mostly sputtered multilayers by a factor of 1.8 on average, with 16 too high, and several off by over threefold. A magnet counted by a quarter of the sum of its two spins' resistances. Without the 4 pairs that mix most in those samples the mean factor was 1.6. Where two pairs' measurements differ by over 75%, it ordered them rightly 83% of the time. Through a layer of h-BN it was many orders of magnitude under the one measurement, whose transferred sheet may not have been in clean contact. We found no usable measurement for a conducting liner, a residue or a compound's join. As a second code, SIESTA with TBtrans repeated 88 of our smaller junctions in PBEsol, on the same structures and by the same formula. Of those, 53 had a liner or residue, and 81 were drawn at random. It gave no result on 2 more. It hadn't finished 2 more. Our DFT code's whole resistance differed from SIESTA's by a median 1.9%, and by at most 17%.", "adhesion": "Works of adhesion missed our lab check, on 12 similar pairs, nearly all with Cu. Clean cells at 0 K differed from the measurements, most of which were made hot, by 99% of their size on average (10 too high).", "our_tests_of_these_stacks": "In 12 stacks, longer leads with refined k-points moved the resistance by under 4%, but by 9% through graphene. In eight, denser k-points moved the work by under 1%. Relaxing 4 Å more of each lead moved the work by up to 3%, and the resistance by up to 4% in six joins and by 5, 9 and 21% through three crystalline films. In 11 such stacks drawn at random, a search of twice the effort from another seed found a form over 0.01 J/m² lower once, by 0.08 J/m². The match matters more: Mo(001) | TiN(001) | Mo(001) had about three times the resistance and twice the adhesion with Mo[100] along TiN[110], atom for atom, as with their cube axes aligned, at 8:9 cells. ", "limits": "The film has no vacancies or grain boundaries, and its atoms are at rest, so it lacks a real film's own resistivity, and its resistance needn't rise with its thickness. A real liner is often amorphous, off its formula or oxidised. A small repeat has no widely spaced misfit dislocations, and fixes the crystals' orientation and strain."}, "layers_in_r²SCAN": {"lower Ni2Al3": {"crystal": "D513", "surface_cells": 2, "principal_strains_in_the_plane_percent": [1.5, -0.5], "strain_along_the_normal_percent": -0.3}, "Ru": {"crystal": "hcp", "surface_cells": 11, "principal_strains_in_the_plane_percent": [1.0, -3.0], "height_from_its_lowest_atom_to_its_highest_A": 6.57, "mean_and_largest_distance_of_an_atom_from_its_crystal's_site_A": [0.06, 0.11], "least_angle_between_its_closest_rows_and_those_of_the_crystal_below_deg": 2}, "upper Ni2Al3": {"crystal": "D513", "surface_cells": 2, "principal_strains_in_the_plane_percent": [1.5, -0.5], "strain_along_the_normal_percent": -0.3, "least_angle_between_its_closest_rows_and_those_of_the_crystal_below_deg": 2}, "atoms_added_to_the_lower_and_the_upper_lead's_perfect_face": [0, 0]}, "resistance": {"by_method": {"r²SCAN": {"specific_resistance_fOhm_m2": 3.17, "conductance_per_fOhm_m2": 0.2015, "perfect_crystal's_ballistic_conductance_per_fOhm_m2": 0.558, "percent_of_channels_reflected": 63.9, "change_in_the_resistance_on_every_other_k_point_percent": 2.3}, "PBEsol": {"specific_resistance_fOhm_m2": 3.0, "conductance_per_fOhm_m2": 0.212, "perfect_crystal's_ballistic_conductance_per_fOhm_m2": 0.584, "percent_of_channels_reflected": 63.7, "change_in_the_resistance_on_every_other_k_point_percent": 1.7}, "LAK": {"specific_resistance_fOhm_m2": 3.26, "conductance_per_fOhm_m2": 0.1962, "perfect_crystal's_ballistic_conductance_per_fOhm_m2": 0.545, "percent_of_channels_reflected": 64.0, "change_in_the_resistance_on_every_other_k_point_percent": 2.9}}, "range_across_methods_as_percent_of_their_mean": 8.1, "what_it_adds_to_a_via_of_10_by_10_nm_in_r²SCAN_ohm": 31.7}, "adhesion": {"Ru | upper Ni2Al3": {"work_of_adhesion_J_m2": {"r²SCAN": 4.01, "PBEsol": 4.21, "RPBE": 3.34}, "work_functions_of_the_parted_faces_in_r²SCAN_eV": {"lower half": 5.04, "upper half": 4.8}}}, "with_copper_for_comparison": {"Cu(111) | 4 atomic planes of Ru(0001) | Cu(111)": {"specific_resistance_fOhm_m2": {"r²SCAN": 1.09, "PBEsol": 1.11, "LAK": 1.06}, "work_of_adhesion_J_m2": {"r²SCAN": 3.29, "PBEsol": 3.53, "RPBE": 2.54}}}, "bonds_and_charges_in_r²SCAN": {"lower Ni2Al3 | Ru": {"spacing_of_the_two_first_layers_A": 2.17, "their_ranges_of_heights_A": [0.11, 0.17], "pairs_of_the_two_materials": {"Al-Ru": {"shortest_A": 2.52, "within_3.19_A": {"per_nm2": 26.4, "mean_A": 2.68}}, "Ni-Ru": {"shortest_A": 2.49, "within_3.3_A": {"per_nm2": 17.6, "mean_A": 2.68}}}, "atoms_at_the_interface": {"lower Ni2Al3": {"Ni": {"atoms": 4, "mean_bader_charge_e": -1.73}, "Al": {"atoms": 6, "mean_bader_charge_e": 1.85}}, "Ru": {"Ru": {"atoms": 11, "mean_bader_charge_e": -0.38}}}}, "Ru | upper Ni2Al3": {"spacing_of_the_two_first_layers_A": 2.17, "their_ranges_of_heights_A": [0.17, 0.11], "pairs_of_the_two_materials": {"Ru-Al": {"shortest_A": 2.52, "within_3.19_A": {"per_nm2": 26.4, "mean_A": 2.68}}, "Ru-Ni": {"shortest_A": 2.49, "within_3.3_A": {"per_nm2": 17.6, "mean_A": 2.68}}}, "atoms_at_the_interface": {"Ru": {"Ru": {"atoms": 11, "mean_bader_charge_e": -0.38}}, "upper Ni2Al3": {"Al": {"atoms": 6, "mean_bader_charge_e": 1.85}, "Ni": {"atoms": 4, "mean_bader_charge_e": -1.73}}}}, "the leads' deeper relaxed planes": {"lower Ni2Al3": {"Ni": {"atoms": 8, "mean_bader_charge_e": -2.75}, "Al": {"atoms": 12, "mean_bader_charge_e": 1.81}}, "upper Ni2Al3": {"Al": {"atoms": 12, "mean_bader_charge_e": 1.81}, "Ni": {"atoms": 8, "mean_bader_charge_e": -2.75}}}, "net_bader_charge_e_per_nm2": {"lower Ni2Al3": 5.9, "Ru": -11.7, "upper Ni2Al3": 5.9}}, "structure": {"about": "The relaxed slab. Its first 20 atoms and its next 20 are perfect crystal, which the lower and the upper lead continue.", "cell_A": [[7.0104, 0.0, 0.0], [0.1704, 9.7348, 0.0], [0.0, 0.0, 40.0]], "atoms_A": [["Ni", 2.496, 9.024, 8.496], ["Ni", 2.41, 4.157, 8.496], ["Ni", 4.77, 5.578, 8.496], ["Ni", 4.685, 0.711, 8.496], ["Al", 2.456, 6.579, 8.496], ["Al", 2.371, 1.712, 8.496], ["Al", 4.81, 8.023, 8.496], ["Al", 4.724, 3.156, 8.496], ["Al", 0.0, 0.0, 8.496], ["Al", 0.085, 4.867, 8.496], ["Ni", 6.001, 9.024, 6.5], ["Ni", 5.916, 4.157, 6.5], ["Ni", 1.265, 5.578, 6.5], ["Ni", 1.18, 0.711, 6.5], ["Al", 5.962, 6.579, 6.5], ["Al", 5.876, 1.712, 6.5], ["Al", 1.304, 8.023, 6.5], ["Al", 1.219, 3.156, 6.5], ["Al", 3.505, 0.0, 6.5], ["Al", 3.59, 4.867, 6.5], ["Al", 4.19, 0.176, 31.147], ["Al", 4.275, 5.044, 31.147], ["Al", 1.989, 8.199, 31.147], ["Al", 1.904, 3.332, 31.147], ["Al", 6.646, 6.755, 31.147], ["Al", 6.561, 1.888, 31.147], ["Ni", 1.949, 5.754, 31.147], ["Ni", 1.864, 0.887, 31.147], ["Ni", 6.685, 9.2, 31.147], ["Ni", 6.6, 4.333, 31.147], ["Al", 0.684, 0.176, 33.143], ["Al", 0.77, 5.044, 33.143], ["Al", 5.494, 8.199, 33.143], ["Al", 5.409, 3.332, 33.143], ["Al", 3.141, 6.755, 33.143], ["Al", 3.056, 1.888, 33.143], ["Ni", 5.455, 5.754, 33.143], ["Ni", 5.369, 0.887, 33.143], ["Ni", 3.18, 9.2, 33.143], ["Ni", 3.095, 4.333, 33.143], ["Ni", 6.021, 8.956, 14.452], ["Ni", 5.983, 4.166, 14.5], ["Ni", 1.247, 5.654, 14.462], ["Ni", 1.11, 0.686, 14.482], ["Al", 5.882, 6.595, 14.43], ["Al", 5.793, 1.674, 14.497], ["Al", 1.384, 8.017, 14.414], ["Al", 1.299, 3.185, 14.498], ["Al", 3.655, 9.609, 14.513], ["Al", 3.615, 5.001, 14.528], ["Ni", 2.488, 9.029, 12.468], ["Ni", 2.426, 4.161, 12.521], ["Ni", 4.78, 5.571, 12.479], ["Ni", 4.669, 0.707, 12.509], ["Al", 2.467, 6.575, 12.442], ["Al", 2.36, 1.704, 12.509], ["Al", 4.8, 8.025, 12.443], ["Al", 4.74, 3.163, 12.513], ["Al", 6.997, 0.012, 12.471], ["Al", 0.098, 4.857, 12.481], ["Ni", 5.994, 9.024, 10.476], ["Ni", 5.916, 4.153, 10.488], ["Ni", 1.272, 5.577, 10.477], ["Ni", 1.18, 0.717, 10.485], ["Al", 5.969, 6.574, 10.483], ["Al", 5.874, 1.715, 10.496], ["Al", 1.298, 8.027, 10.48], ["Al", 1.22, 3.154, 10.499], ["Al", 3.503, 0.014, 10.484], ["Al", 3.593, 4.851, 10.489], ["Ru", 3.259, 3.694, 16.678], ["Ru", 5.804, 2.879, 16.712], ["Ru", 1.346, 1.94, 16.696], ["Ru", 3.912, 1.124, 16.675], ["Ru", 6.46, 0.221, 16.655], ["Ru", 2.139, 9.095, 16.636], ["Ru", 4.657, 8.16, 16.59], ["Ru", 0.173, 7.282, 16.537], ["Ru", 2.687, 6.417, 16.593], ["Ru", 5.199, 5.485, 16.64], ["Ru", 0.714, 4.607, 16.666], ["Ru", 1.755, 3.479, 18.789], ["Ru", 4.295, 2.592, 18.804], ["Ru", 6.827, 1.706, 18.803], ["Ru", 2.361, 0.824, 18.786], ["Ru", 5.061, 9.662, 18.742], ["Ru", 0.583, 8.776, 18.733], ["Ru", 3.123, 7.882, 18.726], ["Ru", 5.654, 7.012, 18.713], ["Ru", 1.179, 6.119, 18.722], ["Ru", 3.69, 5.239, 18.721], ["Ru", 6.246, 4.357, 18.806], ["Ru", 3.252, 3.769, 20.923], ["Ru", 5.787, 2.878, 20.929], ["Ru", 1.308, 2.006, 20.916], ["Ru", 3.849, 1.112, 20.908], ["Ru", 6.384, 0.223, 20.904], ["Ru", 2.074, 9.063, 20.855], ["Ru", 4.62, 8.179, 20.839], ["Ru", 0.14, 7.295, 20.836], ["Ru", 2.68, 6.409, 20.853], ["Ru", 5.197, 5.532, 20.836], ["Ru", 0.74, 4.648, 20.92], ["Ru", 1.74, 3.473, 23.05], ["Ru", 4.254, 2.596, 23.108], ["Ru", 6.78, 1.726, 23.053], ["Ru", 2.289, 0.795, 23.001], ["Ru", 4.987, 9.67, 22.985], ["Ru", 0.531, 8.758, 22.968], ["Ru", 3.094, 7.949, 22.943], ["Ru", 5.646, 7.01, 22.934], ["Ru", 1.179, 6.19, 22.961], ["Ru", 3.718, 5.284, 22.978], ["Ru", 6.237, 4.404, 23.007], ["Al", 0.706, 0.306, 25.128], ["Al", 0.748, 4.915, 25.114], ["Al", 5.559, 8.228, 25.147], ["Al", 5.501, 3.319, 25.218], ["Al", 3.045, 6.717, 25.142], ["Al", 2.985, 1.896, 25.225], ["Ni", 5.38, 5.735, 25.142], ["Ni", 5.354, 0.959, 25.193], ["Ni", 3.242, 9.217, 25.161], ["Ni", 3.121, 4.259, 25.179], ["Al", 4.203, 0.166, 27.169], ["Al", 4.263, 5.055, 27.164], ["Al", 2.0, 8.206, 27.134], ["Al", 1.895, 3.335, 27.198], ["Al", 6.63, 6.747, 27.127], ["Al", 6.572, 1.885, 27.203], ["Ni", 1.933, 5.749, 27.125], ["Ni", 1.875, 0.882, 27.171], ["Ni", 6.699, 9.203, 27.129], ["Ni", 6.594, 4.34, 27.167], ["Al", 0.687, 0.161, 29.156], ["Al", 0.767, 5.059, 29.156], ["Al", 5.497, 8.196, 29.145], ["Al", 5.401, 3.337, 29.16], ["Al", 3.14, 6.757, 29.145], ["Al", 3.062, 1.884, 29.162], ["Ni", 5.455, 5.759, 29.155], ["Ni", 5.377, 0.886, 29.167], ["Ni", 3.181, 9.195, 29.157], ["Ni", 3.088, 4.334, 29.165]]}, "run_times": ["r²SCAN relaxation of a bulk crystal, in our DFT code (5 atoms): 31 s on 16 vCPUs (AMD EPYC).", "r²SCAN relaxation of a bulk crystal, in our DFT code (2 atoms): 8 s on 8 vCPUs (AMD EPYC).", "r²SCAN relaxation of the bulk crystals on their common plane lattice, in our DFT code (5 atoms): 356 s on 16 vCPUs (Intel Xeon).", "search for the stack's forms with the learned potentials PET-MAD-XS and PET-MAD, 2 runs (144 atoms): 642 to 666 s each on 16 vCPUs (AMD EPYC, Intel Xeon).", "r²SCAN relaxation of the stack, in our DFT code, 5 runs (144 atoms): 503 to 965 s each on 32 vCPUs (Intel Xeon).", "r²SCAN single point, in our DFT code (144 atoms): 1,081 s on 32 vCPUs (Intel Xeon).", "r²SCAN relaxation of one of the parted halves, in our DFT code, 2 runs (50 to 94 atoms): 98 to 488 s each on 16 vCPUs (Intel Xeon).", "r²SCAN single point, in our DFT code, in which at least one calculation stopped for want of memory: 1,411 s on 16 vCPUs (Intel Xeon).", "r²SCAN single point, in our DFT code (94 atoms): 66 s on one H100.", "PBEsol relaxation of a bulk crystal, in our DFT code (5 atoms): 36 s on 16 vCPUs (Intel Xeon).", "PBEsol single point, in our DFT code, 2 runs (50 to 94 atoms): 526 to 1,449 s each on 16 vCPUs (Intel Xeon).", "RPBE relaxation of a bulk crystal, in our DFT code (5 atoms): 56 s on 16 vCPUs (Intel Xeon).", "RPBE single point, in our DFT code, in which at least one calculation stopped for want of memory: 662 s on 16 vCPUs (Intel Xeon).", "RPBE single point, in our DFT code, 2 runs (94 to 144 atoms): 28 to 40 s each on one H100.", "r²SCAN single point, in our DFT code (50 atoms): 393 s on 16 vCPUs (AMD EPYC).", "RPBE single point, in our DFT code (50 atoms): 156 s on 16 vCPUs (AMD EPYC 9R45).", "PBEsol single point, in our DFT code (144 atoms): 48 s on one H100.", "r²SCAN transmission in our DFT code (264 atoms): 118 s on one H100.", "PBEsol transmission in our DFT code (264 atoms): 80 s on one H100.", "LAK transmission in our DFT code (264 atoms): 175 s on one H100."]}